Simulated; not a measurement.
{"formula": "Rb3CuTe2", "space_group": "R-3c", "property": "spin–orbit splittings at the band edges", "method": {"name": "r²SCAN with spin–orbit coupling", "program": "dft", "known_error": "In our tests on 11 semiconductors with no atom heavier than tellurium, r²SCAN's split-off energies were typically 5% under the measured ones (in Carrier and Wei, arXiv:cond-mat/0403409), while its gaps are usually too narrow, and its spin splittings have had only one test against measurement (Sakano et al., arXiv:1205.3005)."}, "notes": ["The bands, and so the gap, were made self-consistent with spin–orbit coupling, with no atom moved.", "The crystal has an inversion, which with time reversal keeps every level twofold, so no band's spins are split.", "Coordinates of k are in the reciprocal axes of the conventional cell.", "The remaining notes are on the crystal's structure and ground state.", "r²SCAN+rVV10 puts Cu's and Ag's filled d levels too high, so such a compound's gap is typically 0.6 to 1.1 eV too narrow, and can close.", "With spin–orbit coupling a gap in r²SCAN+rVV10 is usually too narrow, so it needn't be nearer the real one than the gap without."], "structure": {"cell": {"a": 9.825, "c": 19.103}, "sites": [["Rb", "18e", 0.288, 0, 0.25], ["Cu", "6b", 0, 0, 0], ["Te", "12c", 0, 0, 0.1267]], "relaxed_in": "r²SCAN+rVV10", "starting_structure": "a calculated one from the Alexandria database"}, "values": {"r²SCAN_gap_without_the_coupling_eV": 2.28, "r²SCAN_gap_with_the_coupling_eV": 2.13, "valence_top_at": "near k = (0, 0, 1.12)", "conduction_bottom_at": "Γ", "valence_spin_splitting_meV": 0, "valence_spin_splitting_coefficient_α_eV_Å": 0, "conduction_spin_splitting_meV": 0, "conduction_spin_splitting_coefficient_α_eV_Å": 0}, "ground_state": {"method": "r²SCAN+rVV10", "program": "dft", "energy_above_hull_meV_per_atom": 57, "magnetic_order": "none"}, "notes_on_the_results": {"notes": ["Without the coupling, neither edge is a threefold level that lies clear of the other bands, so no split-off energy is given."]}, "run_times": {"this_property": ["r²SCAN single point, 2 runs (12 atoms): 18 s (3×3×3 k-mesh) and 27 s (80 k-points) on 4 vCPUs (Intel Xeon).", "r²SCAN single point with band energies (12 atoms, 3×3×3 k-mesh, bands at 35 k-points): 8 s on 16 vCPUs (AMD EPYC).", "r²SCAN single point with band energies (12 atoms, 3×3×3 k-mesh, bands at 19 k-points): 32 s on 4 vCPUs (Intel Xeon).", "r²SCAN+SOC single point with band energies (12 atoms, 3×3×3 k-mesh, with a search for the band edges over many further k-points): 13 s on 16 vCPUs (AMD EPYC).", "Together these used 11 vCPU-minutes."]}}